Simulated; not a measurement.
{"formula": "Ba5Yb8Zn4O21", "space_group": "I4/m", "property": "altermagnetism and spin splitting", "method": {"name": "r²SCAN", "program": "dft", "known_error": "Its classing of a given order agreed with a second analysis for all 137 antiferromagnets in our tests, and r²SCAN overstated the largest splitting by 40% in the one metal that we set against photoemission (Yang et al., arXiv:2405.12575)."}, "notes": ["These values belong to the calculated collinear order, which may well not be the real one, and another order would have others.", "The remaining notes are on the crystal's structure and ground state.", "r²SCAN binds trivalent Yb too weakly, by about 0.6 eV for each Yb atom beyond its usual error, and divalent YbCl₂ by 0.4, in our tests against measurement. It also puts Yb's filled 4f levels too high, which narrows the gap of a compound of divalent Yb or closes it.", "Beside the open 4f shell of trivalent Ce, Eu or Yb, the gap in r²SCAN usually opens at the 4f levels, and was 4 to 8 times too narrow in our tests on five oxides.", "r²SCAN can choose the wrong magnetic order, or give one to a crystal that really has none."], "caution": "Some of these results are doubtful; see the notes after them.", "values": {"is_altermagnet": true, "largest_spin_moment_within_a_sphere_μB": 0.92, "wave_type": "d", "mean_splitting_in_the_top_1_eV_of_filled_states_eV": 0.013, "mean_splitting_in_the_bottom_1_eV_of_empty_states_eV": 0.006, "largest_splitting_in_those_filled_states_eV": 0.084, "is_clearly_below_other_sorts_of_order": false, "best_other_order_less_best_altermagnet_meV_per_magnetic_atom": -0.1}, "structure": {"cell": {"a": 13.624, "c": 5.646}, "sites": [["Ba", "2a", 0, 0, 0], ["Ba", "8h", 0.1403, 0.4644, 0], ["Yb", "8h", 0.1678, 0.7513, 0], ["Yb", "8h", 0.3584, 0.5883, 0], ["Zn", "8h", 0.0411, 0.2497, 0], ["O", "2b", 0, 0, 0.5], ["O", "8h", 0.0383, 0.6294, 0], ["O", "16i", 0.0481, 0.8223, 0.2502], ["O", "16i", 0.1481, 0.2572, 0.2486]], "relaxed_in": "r²SCAN", "starting_structure": "a measured one from the Crystallography Open Database"}, "ground_state": {"method": "r²SCAN", "program": "dft", "energy_above_hull_meV_per_atom": 0, "magnetic_order": "antiferromagnetic", "kind_of_order_is_decided_in_this_method": false}, "notes_on_the_results": {"notes": ["In the calculated order, spins are opposed in all of the Yb2–Yb2 pairs at 3.22 Å and in none of the Yb1–Yb2 pairs at 3.42 Å. An element's sites are numbered as they come in the structure. The real crystal's pattern can be another.", "It is an altermagnet, of d-wave type. No translation or inversion takes one spin's atoms to the other's, but a fourfold rotation does. So the two spins' bands are split, with a sign that changes across two surfaces through Γ. Of the orders that were searched, the best that isn't an altermagnet lies within 1 meV per Yb of it, which is too close to rank. That compares the best order of each sort on the structure and k-points of the search's rougher runs, and so leaves out what each gains by relaxing. An order that alternates from cell to cell is no altermagnet. For each of the 3 distinct ways to double the cell, the one that is most like this order was also run, with no atom moved from this order's own relaxed structure. The lowest of those, which alternates across the (101) planes, lies within 1 meV per Yb of it, which is too close to rank. The energy that is given for the best other order counts the lowest of the doubled cells too.", "The splittings leave out spin–orbit coupling, and are between each band and the same band of the other spin at its k-point. A mean splitting is over a mesh of 251 k-points that is skewed to keep off the planes where symmetry allows no splitting. The largest splitting found in the top 1 eV of the filled states is 0.084 eV, between −0.50 and −0.42 eV from the valence top, at the zone-boundary point k = (0.5, 0.5, 0). Bands are paired in order of energy, which understates a splitting where they cross. Here k is in the reciprocal axes of the conventional cell.", "The remaining notes are on the crystal's structure and ground state.", "The magnetic order is undecided, since the lowest states are too close to rank with confidence."]}, "run_times": {"this_property": ["r²SCAN single point with band energies (38 atoms, 81 k-points, bands at 125 k-points, spin-polarised): 2.2 min on 16 vCPUs (AMD EPYC).", "r²SCAN single point, 4 runs (spin-polarised): from 56 s (38 atoms, 96 k-points) to 4.7 min (76 atoms, 48 k-points) on 16 vCPUs (AMD EPYC), summing to 11 min.", "Together these used 3.5 vCPU-hours."]}}